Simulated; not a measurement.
{"material": "LaZn on GaN(000-1)", "family": "contacts to nitride semiconductors", "design": {"semiconductor": "GaN", "face": "(000-1)", "contact": "LaZn"}, "name": "LaZn on GaN(000-1)", "semiconductor": "GaN", "semiconductor_face": "(000-1)", "contact": "LaZn", "contact_structure": "relaxed from COD 9008827", "contact_space_group": "Pm-3m", "spin": "none, so any magnetic order is left out", "terminating_element": null, "segregated_element": null, "method": "Periodic cells of alternating semiconductor and contact, each with two interfaces and its own orientation of the contact, which takes the strain. The learned potential PET-MAD chose each cell's endings and arrangement. Our DFT code then relaxed all but the semiconductor's middle in r²SCAN (PAW, 480 eV). A barrier joins r²SCAN's Fermi level to the bulk's HSE06 band edges through the electrostatic potential in that middle, with spin–orbit coupling in the valence edge. It is the named face's, and the interface energy is the mean of that face's and the opposite one's. The interface energy is against the bulk semiconductor and the strained contact, whose strain energy is the learned potential's, at the chemical potentials given, which are in the middle of any range that is left free, and against the pure element for any added atoms. That with no reservoir has each cell at the potentials that favour it least, of those that the two crystals allow. A relaxation has settled once its forces are under 0.12 eV/Å and the next step promises under 0.03 eV, or once they are under 0.35 eV/Å and two steps have gained under 0.03 eV.", "check_against_measurements": {"summary": "This method failed its comparison with measurements on such contacts. Against published electron barriers of 13 contacts on GaN and AlN, it was 1.16 eV off (root mean square), though studies of n-type and p-type layers differ by more than that among themselves. Within one study, the difference between two contacts was 1.00 eV off, which is worse than the 0.42 eV of predicting none. AlGaN₂, BN, most compounds and interface energies are unchecked. That comparison came before the search was made to favour stoichiometric faces, and a rerun of most of its cases was still worse than predicting none. The calculated gaps of GaN and AlN are 3.15 and 5.61 eV, against a measured 3.43 (Liu et al., MRS Proceedings) and 6.02 (Physical Review B 82, 075208, 2010). So these values are this method's, and aren't known to be a real contact's.", "properties": {}}, "notes": ["on this polar face the barrier is rough, as the potential's slope in the semiconductor's middle is followed in a straight line to the face", "every interface is clean and at 0 K; the search lets the outer 3 to 4 Å of each crystal mix, which for a reactive metal can take up most or all of the contact, as that may be only 11 Å thick", "the search is short and can miss the lowest arrangement, and the barriers have no image lowering or band bending", "the k-mesh is shifted to leave out the zone's centre, so states at a band's very edge aren't sampled; a negative barrier means that the Fermi level lies in the band, and its size is rough", "VASP supplied the band edges' small steps from the k-mesh to the true extrema, and the spin–orbit shift", "in choosing the cells, any more or less N than a stoichiometric face has was priced at whichever end of the semiconductor's range of chemical potentials favours it least", "the search could add or remove outer atoms, so the element that meets the contact needn't be the one that usually ends this face"], "caution": "Some of these results are doubtful; see the notes after them.", "electron_barrier_eV": 1.21, "hole_barrier_eV": 1.94, "hse06_band_gap_eV": 3.15, "interface_energy_J_per_m2": -0.24, "interface_energy_with_no_reservoir_J_per_m2": 0.24, "values_are": "means over the cells", "cells_without_a_result": 0, "barrier_standard_error_eV": 0.27, "barrier_standard_error_is": "from the 0.27 eV by which such a contact's cells usually scatter", "chemical_potentials_against_the_elements_eV": {"Ga": -0.65, "N": -0.65, "La": -0.34, "Zn": -0.34}, "cells": [{"contact_face": "(100)", "contact_strains_percent": [4.1, 0.1], "area_angstrom2": 44.0, "formula": "Ga41La13N44Zn11", "electron_barrier_eV": 1.21, "hole_barrier_eV": 1.94, "interface_energy_J_per_m2": -0.24, "rough_electron_barrier_at_the_opposite_face_eV": 0.56, "depth_of_the_deepest_atom_whose_bonding_differs_from_the_bulks_angstrom": 5.5, "k_mesh": [6, 4, 1], "largest_force_eV_per_angstrom": 0.058, "relaxation_settled": true, "thickest_mixed_layer_angstrom": 2.6, "contact_atoms": 24, "contact_atoms_over_3.6_angstrom_from_the_semiconductors": 8, "structure_from_the_learned_potential": {"lattice_angstrom": [[4.783, 2.761, 0.0], [-6.377, 5.523, 0.0], [-1.344, 1.895, 36.997]], "species": ["Zn", "Zn", "Zn", "La", "N", "La", "N", "La", "N", "Ga", "Ga", "N", "N", "La", "N", "N", "Ga", "Ga", "Ga", "N", "Ga", "Ga", "Ga", "Ga", "Ga", "N", "N", "N", "N", "N", "Ga", "Ga", "Ga", "Ga", "Ga", "N", "N", "N", "N", "N", "Ga", "Ga", "Ga", "Ga", "Ga", "N", "N", "N", "N", "N", "Ga", "Ga", "Ga", "Ga", "Ga", "N", "N", "N", "N", "N", "Ga", "Ga", "Ga", "Ga", "Ga", "N", "N", "N", "N", "N", "Ga", "Ga", "Ga", "Ga", "Ga", "N", "N", "N", "N", "N", "Ga", "Ga", "Ga", "Ga", "Ga", "N", "N", "N", "N", "N", "La", "La", "La", "N", "Ga", "Zn", "Zn", "Zn", "Zn", "Zn", "La", "La", "La", "Zn", "Zn", "Zn", "La", "La", "La"], "cartesian_positions_angstrom": [[0.641, 3.829, -13.834], [4.357, 2.917, -13.826], [-3.139, 4.928, -13.732], [-1.787, 2.495, -11.993], [0.845, 3.929, -11.823], [-0.694, 6.197, -11.775], [4.195, 2.841, -11.716], [2.011, 1.654, -11.657], [-3.121, 4.832, -11.608], [0.465, 3.85, -9.863], [4.186, 3.301, -9.839], [-0.958, 2.535, -9.678], [-0.389, 5.54, -9.53], [-3.044, 4.528, -9.197], [2.25, 3.097, -9.172], [-5.432, 5.618, -8.809], [-0.911, 6.501, -7.884], [1.854, 1.646, -7.879], [2.932, 4.676, -8.03], [-2.839, 6.139, -7.472], [-3.132, 5.575, -5.611], [-1.608, 2.754, -5.547], [0.021, 5.617, -5.687], [-0.015, -0.006, -5.162], [1.513, 2.711, -5.685], [-4.768, 6.409, -4.864], [-3.162, 3.721, -4.931], [-1.583, 6.442, -4.821], [3.142, 3.661, -4.901], [-0.016, 3.719, -4.959], [-4.783, 6.443, -2.917], [-3.188, 3.682, -2.917], [-1.594, 6.443, -2.917], [3.188, 3.682, -2.917], [0.0, 3.682, -2.917], [-3.188, 5.522, -2.277], [-1.594, 2.761, -2.277], [0.0, 5.522, -2.277], [0.0, 0.0, -2.277], [1.594, 2.761, -2.277], [-3.188, 5.522, -0.32], [-1.594, 2.761, -0.32], [0.0, 5.522, -0.32], [0.0, 0.0, -0.32], [1.594, 2.761, -0.32], [-4.783, 6.443, 0.32], [-3.188, 3.682, 0.32], [-1.594, 6.443, 0.32], [3.188, 3.682, 0.32], [0.0, 3.682, 0.32], [-4.783, 6.443, 2.277], [-3.188, 3.682, 2.277], [-1.594, 6.443, 2.277], [3.188, 3.682, 2.277], [0.0, 3.682, 2.277], [-3.188, 5.522, 2.917], [-1.594, 2.761, 2.917], [0.0, 5.522, 2.917], [0.0, 0.0, 2.917], [1.594, 2.761, 2.917], [-3.185, 5.531, 4.867], [-1.595, 2.764, 4.868], [-0.003, 5.529, 4.868], [0.006, 0.0, 4.867], [1.593, 2.759, 4.864], [-4.78, 6.443, 5.519], [-3.192, 3.691, 5.502], [-1.596, 6.448, 5.525], [3.189, 3.676, 5.497], [0.002, 3.686, 5.501], [3.19, 3.662, 7.437], [0.004, 3.688, 7.446], [-3.202, 3.706, 7.444], [-4.774, 6.441, 7.471], [-1.594, 6.457, 7.482], [-1.611, 2.753, 8.025], [1.591, 2.758, 8.1], [0.004, 5.528, 8.095], [0.005, 0.02, 8.127], [-3.18, 5.53, 8.143], [-1.645, 2.688, 9.921], [1.54, 2.773, 10.04], [0.011, 5.51, 10.035], [0.018, 0.062, 10.081], [-3.122, 5.55, 10.109], [-0.074, 3.658, 10.647], [3.154, 3.682, 10.762], [-1.531, 6.508, 10.773], [-3.183, 3.67, 10.774], [-4.734, 6.453, 10.852], [-1.418, 3.59, 12.651], [-4.817, 4.406, 12.742], [2.806, 2.174, 12.759], [-2.767, 5.496, 13.328], [0.154, 1.689, 14.677], [0.985, 4.277, 14.524], [-2.233, 5.377, 15.187], [-1.982, 2.507, 15.929], [1.909, 0.544, 16.019], [0.046, 6.142, 16.116], [0.67, 3.324, 17.506], [4.113, 2.529, 17.172], [-2.788, 4.594, 18.104], [-1.686, 1.961, 19.296], [1.655, 1.043, 19.332], [-0.435, 6.033, 19.282], [0.557, 3.508, 21.183], [4.246, 2.44, 21.132], [-3.061, 4.415, 21.295]]}, "structure_relaxed_in_r2scan": {"lattice_angstrom": [[4.783, 2.761, 0.0], [-6.377, 5.523, 0.0], [-1.21, 1.818, 37.033]], "species": ["Zn", "Zn", "Zn", "La", "N", "La", "N", "La", "N", "Ga", "Ga", "N", "N", "La", "N", "N", "Ga", "Ga", "Ga", "N", "Ga", "Ga", "Ga", "Ga", "Ga", "N", "N", "N", "N", "N", "Ga", "Ga", "Ga", "Ga", "Ga", "N", "N", "N", "N", "N", "Ga", "Ga", "Ga", "Ga", "Ga", "N", "N", "N", "N", "N", "Ga", "Ga", "Ga", "Ga", "Ga", "N", "N", "N", "N", "N", "Ga", "Ga", "Ga", "Ga", "Ga", "N", "N", "N", "N", "N", "Ga", "Ga", "Ga", "Ga", "Ga", "N", "N", "N", "N", "N", "Ga", "Ga", "Ga", "Ga", "Ga", "N", "N", "N", "N", "N", "La", "La", "La", "N", "Ga", "Zn", "Zn", "Zn", "Zn", "Zn", "La", "La", "La", "Zn", "Zn", "Zn", "La", "La", "La"], "cartesian_positions_angstrom": [[0.606, 3.874, -13.78], [4.384, 2.965, -13.778], [-3.148, 4.909, -13.678], [-1.789, 2.49, -11.991], [0.864, 3.947, -11.777], [-0.722, 6.196, -11.792], [4.275, 2.873, -11.683], [2.007, 1.661, -11.731], [-3.123, 4.925, -11.586], [0.463, 3.86, -9.829], [4.194, 3.315, -9.821], [-0.976, 2.554, -9.636], [-0.326, 5.596, -9.515], [-3.077, 4.515, -9.218], [2.259, 3.097, -9.129], [-5.509, 5.636, -8.658], [-0.948, 6.511, -7.862], [1.86, 1.644, -7.847], [2.948, 4.643, -8.003], [-2.847, 6.111, -7.452], [-3.135, 5.574, -5.591], [-1.615, 2.755, -5.558], [0.013, 5.616, -5.667], [-0.005, -0.009, -5.205], [1.517, 2.726, -5.661], [-4.768, 6.414, -4.854], [-3.167, 3.721, -4.913], [-1.588, 6.445, -4.81], [3.154, 3.661, -4.891], [-0.021, 3.721, -4.944], [-4.783, 6.443, -2.917], [-3.188, 3.682, -2.917], [-1.594, 6.443, -2.917], [3.188, 3.682, -2.917], [0.0, 3.682, -2.917], [-3.188, 5.522, -2.277], [-1.594, 2.761, -2.277], [0.0, 5.522, -2.277], [0.0, 0.0, -2.277], [1.594, 2.761, -2.277], [-3.188, 5.522, -0.32], [-1.594, 2.761, -0.32], [0.0, 5.522, -0.32], [0.0, 0.0, -0.32], [1.594, 2.761, -0.32], [-4.783, 6.443, 0.32], [-3.188, 3.682, 0.32], [-1.594, 6.443, 0.32], [3.188, 3.682, 0.32], [0.0, 3.682, 0.32], [-4.783, 6.443, 2.277], [-3.188, 3.682, 2.277], [-1.594, 6.443, 2.277], [3.188, 3.682, 2.277], [0.0, 3.682, 2.277], [-3.188, 5.522, 2.917], [-1.594, 2.761, 2.917], [0.0, 5.522, 2.917], [0.0, 0.0, 2.917], [1.594, 2.761, 2.917], [-3.188, 5.531, 4.872], [-1.6, 2.764, 4.874], [-0.006, 5.529, 4.874], [0.002, -0.0, 4.874], [1.59, 2.759, 4.87], [-4.782, 6.444, 5.515], [-3.195, 3.692, 5.5], [-1.598, 6.449, 5.522], [3.185, 3.678, 5.495], [-0.002, 3.685, 5.499], [3.184, 3.664, 7.444], [-0.003, 3.689, 7.453], [-3.207, 3.707, 7.454], [-4.777, 6.441, 7.477], [-1.6, 6.456, 7.49], [-1.615, 2.754, 8.028], [1.585, 2.761, 8.096], [-0.0, 5.528, 8.088], [0.0, 0.022, 8.114], [-3.184, 5.532, 8.141], [-1.647, 2.688, 9.936], [1.531, 2.775, 10.051], [0.006, 5.506, 10.047], [0.01, 0.058, 10.086], [-3.132, 5.548, 10.132], [-0.087, 3.657, 10.653], [3.147, 3.674, 10.752], [-1.533, 6.509, 10.756], [-3.188, 3.668, 10.761], [-4.749, 6.455, 10.834], [-1.467, 3.576, 12.68], [-4.859, 4.413, 12.796], [2.752, 2.181, 12.799], [-2.821, 5.496, 13.296], [0.163, 1.658, 14.721], [0.87, 4.247, 14.546], [-2.25, 5.477, 15.145], [-1.973, 2.362, 15.875], [1.907, 0.543, 16.087], [0.047, 6.124, 16.066], [0.675, 3.346, 17.649], [4.174, 2.406, 17.37], [-2.72, 4.463, 18.008], [-1.638, 1.904, 19.412], [1.724, 0.916, 19.321], [-0.39, 6.026, 19.335], [0.744, 3.43, 21.253], [4.395, 2.443, 21.341], [-2.913, 4.414, 21.367]]}}], "notes_on_the_results": {"notes": ["in its cell the two crystals have mixed, so the interface isn't abrupt: the barrier there is that of the mixed layer found, and not of the contact's own crystal and face, and the interface energy includes the heat of that reaction, as far as this thin cell and short search let it go", "the search could add or remove atoms at the chemical potentials given, as if from a reservoir, and the interface energy includes what that gained; had the two crystals been their only source, with pure elements left over, the same cells would give 0.24 J/m², or less if those elements reacted in turn"]}, "run_times": ["structure search with the learned potential PET-MAD, 2 runs (60 to 109 atoms): 406 to 600 s each on 16 vCPUs (AMD EPYC).", "r²SCAN relaxation in our DFT code (109 atoms): 331 s on 16 vCPUs (Intel Xeon).", "r²SCAN single point in our DFT code (109 atoms): 789 s on 16 vCPUs (Intel Xeon)."]}